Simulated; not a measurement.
{"formula": "Mg2TeSe", "space_group": "P3m1", "property": "point defect", "of": {"defect": "Se vacancy"}, "method": {"name": "HSE06 supercell at one k-point, with the atoms held where r²SCAN+rVV10 left them after a search in PBEsol, and corrected for its size", "program": "VASP 6.6.1, with our DFT code for the band gap and the permittivities, and pydefect 0.10.1 for the correction", "known_error": "Seven anion vacancies' levels were 0.5 eV from measured ones on average."}, "notes": ["Charges from +2 to −2 were calculated, in a supercell of 48 atoms whose images lie 11.3 Å apart. There, at one mean-value k-point, away from Γ, VASP relaxed 14 defect structures with PBEsol, and then, with r²SCAN+rVV10, the best at each charge that the defect held. A relaxation stops, often at its first step in the second functional, once it is predicted to gain under 4 meV more in the first or 8 meV in the second, and that gain is counted. One that runs out of steps may have up to 50 meV left. The size correction (after Kumagai and Oba) uses a static permittivity of 7.0 to 7.5 by axis.", "Only the nearest neighbours are listed, so longer bonds may be left out.", "The remaining notes are on the crystal's structure and ground state.", "The gap in r²SCAN+rVV10 is typically 20 to 30% too narrow, by our tests.", "With spin–orbit coupling a gap in r²SCAN+rVV10 is usually too narrow, so it needn't be nearer the real one than the gap without."], "caution": "Some of these results are doubtful; see the notes after them.", "values": {"host_band_gap_eV": 2.67, "stable_charges": [2, 0], "transition_levels": [{"charges": "+2/0", "above_valence_band_eV": 1.5, "below_conduction_band_eV": 1.17}]}, "structure": {"cell": {"a": 4.38, "c": 7.116}, "sites": [["Mg", "1a", 0, 0, 0], ["Mg", "1b", "1/3", "2/3", 0.4598], ["Te", "1a", 0, 0, 0.6073], ["Se", "1b", "1/3", "2/3", 0.0989]], "relaxed_in": "r²SCAN+rVV10", "starting_structure": "a calculated one from the Alexandria database"}, "ground_state": {"method": "r²SCAN+rVV10", "program": "our DFT code", "energy_above_hull_meV_per_atom": 35, "magnetic_order": "none"}, "notes_on_the_results": {"notes": ["VASP then ran HSE06 on four of the defect's structures and on the perfect cell, with the atoms held. Those are the states that were stable in r²SCAN or might become so, and the hybrid hasn't tested any other charge. The valence-band top is the perfect cell's highest level, moved by r²SCAN's step from its k-point to the true top, and the gap of 2.7 eV is HSE06's by our DFT code. These values leave out spin–orbit coupling, which narrows the ground state's gap by 0.26 eV.", "As the Fermi level rises through the gap, the defect's charge goes from +2 to 0. (+2/0) lies 1.50 eV above the valence-band top and 1.17 eV below the conduction-band bottom. It takes more than one electron at once (negative U), and there the charge +1 lies 0.25 eV higher. No negative state was found to be stable in the gap (though the crossing (0/−1) lies only 0.11 eV inside the conduction band).", "Counting from the valence-band top, the study from r²SCAN+rVV10's energies, in the same gap, has (+2/0) at 1.39 eV.", "At a charge of +2, one Mg atom nearby moves 1.5 Å away from the site, and then has 3 Te at 2.67 Å and 1 Se at 2.91 Å, while 3 other Mg atoms move 0.8 Å away from the site. At a charge of 0, its 4 nearest Mg (at first 2.57 to 2.63 Å away) move by 0.1 to 0.6 Å inwards.", "HSE06 often makes so wide a gap too narrow, by a few tenths of an eV or, in the widest, by over 2 eV, so levels may lie further from one edge or both than is given, and one just inside the true gap may be missed.", "The remaining notes are on the crystal's structure and ground state.", "Another structure of this formula, one from Alexandria in space group I-42d, lies 12 meV per atom below the crystal."]}, "run_times": {"this_property": ["Our DFT code, r²SCAN single point, 2 runs (4 atoms): 6 s (108 k-points) and 11 s (450 k-points) on 4 vCPUs (AMD EPYC).", "Our DFT code, r²SCAN single point with band energies, 2 runs (4 atoms, 108 k-points): 6 s (bands at 7 k-points) and 11 s (bands at 68 k-points) on 4 vCPUs (AMD EPYC).", "Our DFT code, HSE06 single point (4 atoms, 108 k-points): 12 s on 16 vCPUs (AMD EPYC).", "Our DFT code, r²SCAN single point with band energies (4 atoms, 196 k-points, bands at 4 k-points): 8 s on 4 vCPUs (Intel Xeon).", "Our DFT code, r²SCAN DFPT Γ-point phonons, permittivity and Born charges with their ground state (4 atoms, 144 k-points, further k-points of its own for the field's response): 42 s on 4 vCPUs (AMD EPYC).", "pydefect, finite-size charge corrections, 17 runs: 2 to 3 s each on 4 vCPUs, summing to 36 s.", "Its runs, timed or not, include those on the perfect crystal, and the semilocal search for the defect's structures."]}}